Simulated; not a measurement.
{"formula": "Sr3SbCl3", "space_group": "Pm-3m", "property": "effective masses", "method": {"name": "r²SCAN+rVV10 without spin–orbit coupling or phonons, as the bare bands' conductivity masses, averaged over each edge's carriers at 300 K", "program": "The DFT code and BoltzTraP2 26.3.1", "known_error": "In our tests against HSE06 with spin–orbit coupling, r²SCAN's mean masses were 8% off for the electrons of 12 semiconductors and 13% off for the holes of nine, which were mostly too light."}, "notes": ["The distance to the next band is the least at one k-point, among the states within 0.1 eV of the edge.", "Spin–orbit coupling on its heavy atoms can change the masses markedly.", "Spin–orbit coupling splits a degenerate valence top, and in our tests on nine cubic crystals made the holes' density-of-states mass 1.8 times lighter.", "The remaining notes are on the crystal's structure and ground state.", "The gap in r²SCAN+rVV10 is typically 20 to 30% too narrow, by our tests.", "With spin–orbit coupling a gap in r²SCAN+rVV10 is usually too narrow, so it needn't be nearer the real one than the gap without."], "structure": {"cell": {"a": 6.249}, "sites": [["Sr", "3c", 0, 0.5, 0.5], ["Sb", "1b", 0.5, 0.5, 0.5], ["Cl", "3d", 0.5, 0, 0]], "relaxed_in": "r²SCAN+rVV10", "starting_structure": "a calculated one from the Alexandria database"}, "values": {"electron_mass_mₑ": 0.53, "electron_density_of_states_mass_mₑ": 1.3, "effective_density_of_conduction_states_at_300_K_per_cm3": 3.7e+19, "conduction_bottom_at": "Γ", "distance_to_the_next_conduction_band_eV": 0.0, "hole_mass_mₑ": 0.47, "hole_density_of_states_mass_mₑ": 1.1, "effective_density_of_valence_states_at_300_K_per_cm3": 2.7e+19, "valence_top_at": "Γ", "distance_to_the_next_valence_band_eV": 0.0}, "ground_state": {"method": "r²SCAN+rVV10", "program": "dft", "energy_above_hull_meV_per_atom": 107, "magnetic_order": "none"}, "notes_on_the_results": {"notes": ["Three bands meet at the conduction bottom, to within 5 meV.", "Three bands meet at the valence top, to within 5 meV."]}, "run_times": {"this_property": ["r²SCAN+rVV10 single point with band energies, 2 runs (7 atoms, 54 k-points): 6 s (bands at 19 k-points) and 20 s (bands at 57 k-points) on 4 vCPUs (Intel Xeon).", "r²SCAN+rVV10 single point with band energies, 4 runs (7 atoms, 54 k-points): from 6 s (bands at 94 k-points) to 10 s (bands at 320 k-points) on 16 vCPUs (Intel Xeon), summing to 32 s.", "BoltzTraP2, band interpolation and Boltzmann transport (7 atoms, 6 bands, 242 irreducible k-points): 9 s on 4 vCPUs (AMD EPYC).", "Together these used 11 vCPU-minutes."]}}